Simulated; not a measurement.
{"formula": "C49H26", "space_group": "P1", "property": "electric field gradients and quadrupole couplings", "method": {"name": "r²SCAN+rVV10", "program": "dft", "known_error": "In our tests on 74 crystals, 83 quadrupole couplings of various elements lay typically 10% from the measured ones, and within 25% four times in five, though small ones can be far off."}, "notes": ["The gradients are for atoms at rest. Vzz is the tensor's principal value of largest size. A coupling is the size of eQVzz/h, for the isotope's tabulated quadrupole moment Q (Stone, IAEA, INDC(NDS)-0833, 2021). A site's number counts its element's sites in the structure's order.", "Our tests had no ²H. Where water or a CH₃, NH₃ or NH₄ group turns, a measured coupling is an average, and can be far smaller."], "caution": "Some of these results are doubtful; see the notes after them.", "values": {"sites": {"C1": {"Vzz_1e21_V_per_m2": 1.9, "asymmetry": 0.84}, "C2": {"Vzz_1e21_V_per_m2": 1.75, "asymmetry": 0.97}, "C3": {"Vzz_1e21_V_per_m2": 2.73, "asymmetry": 0.23}, "C4": {"Vzz_1e21_V_per_m2": 2.75, "asymmetry": 0.26}, "C5": {"Vzz_1e21_V_per_m2": 3.0, "asymmetry": 0.13}, "C6": {"Vzz_1e21_V_per_m2": 2.91, "asymmetry": 0.13}, "C7": {"Vzz_1e21_V_per_m2": 3.01, "asymmetry": 0.16}, "C8": {"Vzz_1e21_V_per_m2": 2.89, "asymmetry": 0.12}, "C9": {"Vzz_1e21_V_per_m2": 2.82, "asymmetry": 0.23}, "C10": {"Vzz_1e21_V_per_m2": 2.75, "asymmetry": 0.23}, "C11": {"Vzz_1e21_V_per_m2": 1.01, "asymmetry": 0.59}, "C12": {"Vzz_1e21_V_per_m2": 1.91, "asymmetry": 0.83}, "C13": {"Vzz_1e21_V_per_m2": -1.72, "asymmetry": 0.97}, "C14": {"Vzz_1e21_V_per_m2": -2.06, "asymmetry": 0.17}, "C15": {"Vzz_1e21_V_per_m2": -2.35, "asymmetry": 0.11}, "C16": {"Vzz_1e21_V_per_m2": -2.15, "asymmetry": 0.22}, "C17": {"Vzz_1e21_V_per_m2": 0.78, "asymmetry": 0.71}, "C18": {"Vzz_1e21_V_per_m2": 2.93, "asymmetry": 0.21}, "C19": {"Vzz_1e21_V_per_m2": 1.85, "asymmetry": 0.9}, "C20": {"Vzz_1e21_V_per_m2": -2.19, "asymmetry": 0.11}, "C21": {"Vzz_1e21_V_per_m2": 2.97, "asymmetry": 0.16}, "C22": {"Vzz_1e21_V_per_m2": 0.79, "asymmetry": 0.73}, "C23": {"Vzz_1e21_V_per_m2": -1.74, "asymmetry": 0.96}, "C24": {"Vzz_1e21_V_per_m2": 2.95, "asymmetry": 0.14}, "C25": {"Vzz_1e21_V_per_m2": -2.37, "asymmetry": 0.2}, "C26": {"Vzz_1e21_V_per_m2": 2.75, "asymmetry": 0.24}, "C27": {"Vzz_1e21_V_per_m2": 1.6, "asymmetry": 1.0}, "C28": {"Vzz_1e21_V_per_m2": -2.2, "asymmetry": 0.08}, "C29": {"Vzz_1e21_V_per_m2": 1.76, "asymmetry": 0.93}, "C30": {"Vzz_1e21_V_per_m2": 0.78, "asymmetry": 0.31}, "C31": {"Vzz_1e21_V_per_m2": 0.72, "asymmetry": 0.27}, "C32": {"Vzz_1e21_V_per_m2": 2.74, "asymmetry": 0.23}, "C33": {"Vzz_1e21_V_per_m2": -1.04, "asymmetry": 0.64}, "C34": {"Vzz_1e21_V_per_m2": 2.96, "asymmetry": 0.14}, "C35": {"Vzz_1e21_V_per_m2": -2.25, "asymmetry": 0.32}, "C36": {"Vzz_1e21_V_per_m2": -2.17, "asymmetry": 0.11}, "C37": {"Vzz_1e21_V_per_m2": 1.78, "asymmetry": 0.98}, "C38": {"Vzz_1e21_V_per_m2": 1.44, "asymmetry": 0.93}, "C39": {"Vzz_1e21_V_per_m2": 2.89, "asymmetry": 0.18}, "C40": {"Vzz_1e21_V_per_m2": -1.05, "asymmetry": 0.63}, "C41": {"Vzz_1e21_V_per_m2": 1.36, "asymmetry": 0.99}, "C42": {"Vzz_1e21_V_per_m2": 1.82, "asymmetry": 0.96}, "C43": {"Vzz_1e21_V_per_m2": 3.06, "asymmetry": 0.18}, "C44": {"Vzz_1e21_V_per_m2": -2.14, "asymmetry": 0.13}, "C45": {"Vzz_1e21_V_per_m2": -2.18, "asymmetry": 0.23}, "C46": {"Vzz_1e21_V_per_m2": 2.25, "asymmetry": 0.88}, "C47": {"Vzz_1e21_V_per_m2": -2.2, "asymmetry": 0.26}, "C48": {"Vzz_1e21_V_per_m2": -2.04, "asymmetry": 0.16}, "C49": {"Vzz_1e21_V_per_m2": 2.28, "asymmetry": 0.88}, "H1": {"Vzz_1e21_V_per_m2": 2.9, "asymmetry": 0.05, "Vzz_axis": "towards a neighbouring C", "isotope": "2H", "quadrupole_coupling_size_MHz": 0.201, "highest_NQR_line_MHz": 0.153}, "H2": {"Vzz_1e21_V_per_m2": 2.9, "asymmetry": 0.06, "Vzz_axis": "towards a neighbouring C", "isotope": "2H", "quadrupole_coupling_size_MHz": 0.2, "highest_NQR_line_MHz": 0.153}, "H3": {"Vzz_1e21_V_per_m2": 2.9, "asymmetry": 0.07, "Vzz_axis": "towards a neighbouring C", "isotope": "2H", "quadrupole_coupling_size_MHz": 0.201, "highest_NQR_line_MHz": 0.154}, "H4": {"Vzz_1e21_V_per_m2": 2.9, "asymmetry": 0.06, "Vzz_axis": "towards a neighbouring C", "isotope": "2H", "quadrupole_coupling_size_MHz": 0.2, "highest_NQR_line_MHz": 0.153}, "H5": {"Vzz_1e21_V_per_m2": 2.88, "asymmetry": 0.06, "Vzz_axis": "towards a neighbouring C", "isotope": "2H", "quadrupole_coupling_size_MHz": 0.199, "highest_NQR_line_MHz": 0.152}, "H6": {"Vzz_1e21_V_per_m2": 2.89, "asymmetry": 0.06, "Vzz_axis": "towards a neighbouring C", "isotope": "2H", "quadrupole_coupling_size_MHz": 0.199, "highest_NQR_line_MHz": 0.153}, "H7": {"Vzz_1e21_V_per_m2": 2.89, "asymmetry": 0.06, "Vzz_axis": "towards a neighbouring C", "isotope": "2H", "quadrupole_coupling_size_MHz": 0.199, "highest_NQR_line_MHz": 0.153}, "H8": {"Vzz_1e21_V_per_m2": 2.89, "asymmetry": 0.06, "Vzz_axis": "towards a neighbouring C", "isotope": "2H", "quadrupole_coupling_size_MHz": 0.199, "highest_NQR_line_MHz": 0.153}, "H9": {"Vzz_1e21_V_per_m2": 2.72, "asymmetry": 0.03, "Vzz_axis": "towards a neighbouring C", "isotope": "2H", "quadrupole_coupling_size_MHz": 0.188, "highest_NQR_line_MHz": 0.142}, "H10": {"Vzz_1e21_V_per_m2": 2.76, "asymmetry": 0.01, "Vzz_axis": "towards a neighbouring C", "isotope": "2H", "quadrupole_coupling_size_MHz": 0.19, "highest_NQR_line_MHz": 0.143}, "H11": {"Vzz_1e21_V_per_m2": 2.91, "asymmetry": 0.06, "Vzz_axis": "towards a neighbouring C", "isotope": "2H", "quadrupole_coupling_size_MHz": 0.201, "highest_NQR_line_MHz": 0.154}, "H12": {"Vzz_1e21_V_per_m2": 2.89, "asymmetry": 0.07, "Vzz_axis": "towards a neighbouring C", "isotope": "2H", "quadrupole_coupling_size_MHz": 0.2, "highest_NQR_line_MHz": 0.153}, "H13": {"Vzz_1e21_V_per_m2": 2.79, "asymmetry": 0.01, "Vzz_axis": "towards a neighbouring C", "isotope": "2H", "quadrupole_coupling_size_MHz": 0.193, "highest_NQR_line_MHz": 0.145}, "H14": {"Vzz_1e21_V_per_m2": 2.9, "asymmetry": 0.06, "Vzz_axis": "towards a neighbouring C", "isotope": "2H", "quadrupole_coupling_size_MHz": 0.201, "highest_NQR_line_MHz": 0.154}, "H15": {"Vzz_1e21_V_per_m2": 2.92, "asymmetry": 0.06, "Vzz_axis": "towards a neighbouring C", "isotope": "2H", "quadrupole_coupling_size_MHz": 0.202, "highest_NQR_line_MHz": 0.154}, "H16": {"Vzz_1e21_V_per_m2": 2.8, "asymmetry": 0.01, "Vzz_axis": "towards a neighbouring C", "isotope": "2H", "quadrupole_coupling_size_MHz": 0.193, "highest_NQR_line_MHz": 0.146}, "H17": {"Vzz_1e21_V_per_m2": 2.7, "asymmetry": 0.02, "Vzz_axis": "towards a neighbouring C", "isotope": "2H", "quadrupole_coupling_size_MHz": 0.187, "highest_NQR_line_MHz": 0.141}, "H18": {"Vzz_1e21_V_per_m2": 2.94, "asymmetry": 0.06, "Vzz_axis": "towards a neighbouring C", "isotope": "2H", "quadrupole_coupling_size_MHz": 0.203, "highest_NQR_line_MHz": 0.155}, "H19": {"Vzz_1e21_V_per_m2": 2.71, "asymmetry": 0.03, "Vzz_axis": "towards a neighbouring C", "isotope": "2H", "quadrupole_coupling_size_MHz": 0.188, "highest_NQR_line_MHz": 0.142}, "H20": {"Vzz_1e21_V_per_m2": 2.87, "asymmetry": 0.07, "Vzz_axis": "towards a neighbouring C", "isotope": "2H", "quadrupole_coupling_size_MHz": 0.198, "highest_NQR_line_MHz": 0.152}, "H21": {"Vzz_1e21_V_per_m2": 2.88, "asymmetry": 0.07, "Vzz_axis": "towards a neighbouring C", "isotope": "2H", "quadrupole_coupling_size_MHz": 0.199, "highest_NQR_line_MHz": 0.152}, "H22": {"Vzz_1e21_V_per_m2": 2.95, "asymmetry": 0.05, "Vzz_axis": "towards a neighbouring C", "isotope": "2H", "quadrupole_coupling_size_MHz": 0.204, "highest_NQR_line_MHz": 0.155}, "H23": {"Vzz_1e21_V_per_m2": 2.77, "asymmetry": 0.0, "Vzz_axis": "towards a neighbouring C", "isotope": "2H", "quadrupole_coupling_size_MHz": 0.191, "highest_NQR_line_MHz": 0.144}, "H24": {"Vzz_1e21_V_per_m2": 2.9, "asymmetry": 0.06, "Vzz_axis": "towards a neighbouring C", "isotope": "2H", "quadrupole_coupling_size_MHz": 0.2, "highest_NQR_line_MHz": 0.153}, "H25": {"Vzz_1e21_V_per_m2": 2.77, "asymmetry": 0.01, "Vzz_axis": "towards a neighbouring C", "isotope": "2H", "quadrupole_coupling_size_MHz": 0.191, "highest_NQR_line_MHz": 0.144}, "H26": {"Vzz_1e21_V_per_m2": 2.87, "asymmetry": 0.07, "Vzz_axis": "towards a neighbouring C", "isotope": "2H", "quadrupole_coupling_size_MHz": 0.198, "highest_NQR_line_MHz": 0.152}}}, "structure": {"cell": {"a": 7.303, "b": 10.319, "c": 11.533, "alpha": 116.36, "beta": 104.88, "gamma": 91.97}, "sites": [["C", "1a", 0, 0, 0], ["C", "1a", 0.0027, 0.0715, 0.1383], ["C", "1a", 0.0311, 0.0854, 0.9384], ["C", "1a", 0.0396, 0.2252, 0.2094], ["C", "1a", 0.0671, 0.2376, 0.0109], ["C", "1a", 0.0723, 0.3074, 0.1466], ["C", "1a", 0.2833, 0.2232, 0.7092], ["C", "1a", 0.2832, 0.1471, 0.5749], ["C", "1a", 0.3237, 0.2231, 0.5085], ["C", "1a", 0.3227, 0.3755, 0.7767], ["C", "1a", 0.3542, 0.7433, 0.2554], ["C", "1a", 0.3647, 0.4547, 0.712], ["C", "1a", 0.3673, 0.3766, 0.5751], ["C", "1a", 0.405, 0.6096, 0.7833], ["C", "1a", 0.4229, 0.4551, 0.5124], ["C", "1a", 0.4382, 0.7424, 0.8484], ["C", "1a", 0.4527, 0.6086, 0.2046], ["C", "1a", 0.4512, 0.9517, 0.0613], ["C", "1a", 0.4729, 0.8961, 0.9317], ["C", "1a", 0.4871, 0.5305, 0.4705], ["C", "1a", 0.4823, 0.1016, 0.1464], ["C", "1a", 0.5222, 0.8723, 0.3455], ["C", "1a", 0.5295, 0.9959, 0.8878], ["C", "1a", 0.5321, 0.1989, 0.102], ["C", "1a", 0.5603, 0.9382, 0.7595], ["C", "1a", 0.5568, 0.147, 0.9744], ["C", "1a", 0.5692, 0.6354, 0.4455], ["C", "1a", 0.5882, 0.8736, 0.6497], ["C", "1a", 0.6131, 0.7848, 0.5244], ["C", "1a", 0.6245, 0.6389, 0.3278], ["C", "1a", 0.6719, 0.8109, 0.4182], ["C", "1a", 0.8001, 0.3131, 0.7467], ["C", "1a", 0.811, 0.5831, 0.2968], ["C", "1a", 0.7986, 0.2547, 0.6124], ["C", "1a", 0.8505, 0.5269, 0.9689], ["C", "1a", 0.8564, 0.5905, 0.0877], ["C", "1a", 0.8501, 0.4646, 0.8327], ["C", "1a", 0.8616, 0.6644, 0.2232], ["C", "1a", 0.85, 0.3456, 0.562], ["C", "1a", 0.8871, 0.8655, 0.4441], ["C", "1a", 0.9015, 0.8137, 0.3007], ["C", "1a", 0.8983, 0.5583, 0.7804], ["C", "1a", 0.8993, 0.4961, 0.6457], ["C", "1a", 0.94, 0.9094, 0.2514], ["C", "1a", 0.9391, 0.7125, 0.8612], ["C", "1a", 0.9714, 0.6376, 0.4286], ["C", "1a", 0.9697, 0.9873, 0.2017], ["C", "1a", 0.9673, 0.8452, 0.926], ["C", "1a", 1.0099, 0.7827, 0.5051], ["H", "1a", 0.0502, 0.5623, 0.4548], ["H", "1a", 0.0438, 0.279, 0.3151], ["H", "1a", 0.0266, 0.0298, 0.8327], ["H", "1a", 0.1211, 0.8393, 0.6024], ["H", "1a", 0.0914, 0.3021, 0.9617], ["H", "1a", 0.102, 0.4261, 0.2038], ["H", "1a", 0.2529, 0.1639, 0.7615], ["H", "1a", 0.2534, 0.0282, 0.5221], ["H", "1a", 0.2682, 0.7336, 0.3169], ["H", "1a", 0.2565, 0.7558, 0.1732], ["H", "1a", 0.3238, 0.1638, 0.404], ["H", "1a", 0.3216, 0.436, 0.881], ["H", "1a", 0.3575, 0.5054, 0.1675], ["H", "1a", 0.4063, 0.8743, 0.0924], ["H", "1a", 0.4649, 0.1433, 0.2465], ["H", "1a", 0.4796, 0.9685, 0.4172], ["H", "1a", 0.5044, 0.6022, 0.1215], ["H", "1a", 0.5495, 0.3158, 0.1671], ["H", "1a", 0.5832, 0.9054, 0.2836], ["H", "1a", 0.5993, 0.2233, 0.9411], ["H", "1a", 0.7591, 0.2419, 0.7854], ["H", "1a", 0.7538, 0.1379, 0.5465], ["H", "1a", 0.7894, 0.4648, 0.2335], ["H", "1a", 0.8476, 0.2991, 0.4567], ["H", "1a", 0.9282, 0.984, 0.505], ["H", "1a", 0.9348, 0.5692, 0.6076]], "relaxed_in": "r²SCAN+rVV10", "starting_structure": "a measured one from the Crystallography Open Database"}, "ground_state": {"method": "r²SCAN+rVV10", "program": "dft", "energy_above_hull_meV_per_atom": 345, "magnetic_order": "none"}, "notes_on_the_results": {"notes": ["Where the asymmetry is near 1, Vzz's sign and axis say little.", "The remaining notes are on the crystal's structure and ground state.", "Its volume ends 5% smaller than in the measured structure from which it began. The calculation leaves out thermal and zero-point expansion.", "In our tests on crystals of molecules, so narrow a gap in r²SCAN+rVV10 was typically 25 to 40% narrower than HSE06's, which may itself be too narrow."]}, "run_times": {"this_property": ["r²SCAN+rVV10 single point with electric field gradients (75 atoms, 72 k-points): 64 s on 16 vCPUs (AMD EPYC)."]}}